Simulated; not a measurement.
{"formula": "CuAmCl6", "space_group": "C2/m", "property": "band gap", "method": {"name": "HSE06, without phonons or spin–orbit coupling", "program": "our DFT code", "known_error": "We have no test on such magnets, and in our tests on four magnetic dioxides of actinides HSE06 missed the measured gap by 0.3 eV on average."}, "notes": ["The least direct gap is taken within one spin.", "With americium this gap may depend on the code: in our one test, of its diiodide, VASP's was 0.4 eV narrower than our DFT code's.", "HSE06's band edges were sought on its k-mesh, at points where the ground state's bands lie at or near their edges, and where its own levels pointed to a narrower gap. So a place that symmetry doesn't fix is usually taken from those bands, and is only rough.", "HSE06 can hold up moments and open a false gap in a compound of more than divalent copper that is really a metal.", "Spin–orbit coupling, which is left out, splits a partly filled f shell, and may change this gap markedly.", "Coordinates of k are in the reciprocal axes of the conventional cell.", "The remaining notes are on the crystal's structure and ground state.", "Nearly all the compounds of Am from which the hull is built are copies of like elements' compounds, so a missing competing phase is likelier than usual.", "r²SCAN binds monovalent Cu in halides too weakly against divalent Cu and the metal, by 0.3 to 0.5 eV for each Cu atom in our tests against measurement. So it makes the real CuCl, CuBr and CuI unstable, and halides with less Cu too stable.", "A partly filled 5f shell has several states in r²SCAN, and a calculation can end in one that is up to 0.1 eV per atom above the lowest, with another gap and another ranking of the magnetic orders. In our tests against measurement, r²SCAN bound trivalent americium too weakly, by about 0.8 eV for each Am atom, and tetravalent by 0.4. So it can make americium divalent where it really isn't.", "The ground state's moments on americium are the spins alone, without the orbital moments that spin–orbit coupling brings. In trivalent americium, the usual kind, the orbital moment cancels the spin, so americium may really have no moment.", "r²SCAN puts the filled 5f levels of americium too high and the empty ones too low, so the real gap may be much wider than r²SCAN's, as it was by 1.5 to 2 eV in our tests of three dioxides.", "r²SCAN+rVV10 can choose the wrong magnetic order, or give one to a crystal that really has none."], "values": {"band_gap_eV": 1.21, "gap_type": "indirect", "valence_top_at": "zone-boundary point k = (0, 1, 0)", "conduction_bottom_at": "near k = (0.44, 0, −0.56)", "least_direct_gap_eV": 1.53, "least_direct_gap_at": "zone-boundary point k = (0, 1, 0)", "band_gap_with_spin_orbit_eV": null}, "structure": {"cell": {"a": 6.479, "b": 10.47, "c": 6.299, "beta": 109.09}, "sites": [["Cu", "2a", 0, 0, 0], ["Am", "2d", 0, 0.5, 0.5], ["Cl", "4i", 0.2605, 0, 0.7471], ["Cl", "8j", 0.2102, 0.1572, 0.2263]], "relaxed_in": "r²SCAN+rVV10", "starting_structure": "a guess, made by putting other elements into another crystal's structure, with its cell estimated from like compounds, by learned potentials and a fit to DFT's volumes"}, "ground_state": {"method": "r²SCAN+rVV10", "program": "our DFT code", "energy_above_hull_meV_per_atom": 74, "band_gap_eV": 0.34, "band_gap_with_spin_orbit_eV": 0.42, "magnetic_order": "ferrimagnetic"}, "notes_on_the_results": {"notes": ["Both edges belong to the majority spin.", "HSE06 with spin–orbit coupling isn't set up here for magnets. The change that the coupling makes in r²SCAN+rVV10 would leave a gap of 1.29 eV, but what it does to this partly filled shell there needn't hold in HSE06."]}, "run_times": {"this_property": ["Our DFT code, HSE06 single point with band energies, 2 runs (8 atoms, 36 k-points, bands at 4 k-points, spin-polarised): 75 s to 3.3 min each on 16 vCPUs.", "Our DFT code, PBEsol+U single point, 2 runs (8 atoms, 18 k-points, spin-polarised): 12 to 15 s each on 4 vCPUs (Intel Xeon).", "Our DFT code, PBEsol+U search for the lowest filling of the orbitals (8 atoms, 18 k-points, spin-polarised, light settings): 32 s on 4 vCPUs (Intel Xeon).", "Together these used 76 vCPU-minutes."]}}